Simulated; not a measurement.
{"formula": "CaAgSi2", "space_group": "Cmcm", "property": "electric field gradients and quadrupole couplings", "method": {"name": "r²SCAN", "program": "dft", "known_error": "In our tests on 74 crystals, 83 quadrupole couplings of various elements lay typically 10% from the measured ones, and within 25% four times in five, though small ones can be far off."}, "notes": ["The gradients are for atoms at rest. Vzz is the tensor's principal value of largest size. A coupling is the size of eQVzz/h, for the isotope's tabulated quadrupole moment Q (Stone, IAEA, INDC(NDS)-0833, 2021). A site's number counts its element's sites in the structure's order."], "caution": "Some of these results are doubtful; see the notes after them.", "values": {"sites": {"Ca": {"Vzz_1e21_V_per_m2": -0.23, "asymmetry": 0.69, "Vzz_axis": "along a", "isotope": "43Ca", "quadrupole_coupling_size_MHz": 0.23, "highest_NQR_line_MHz": 0.047}, "Ag": {"Vzz_1e21_V_per_m2": -2.81, "asymmetry": 0.75}, "Si1": {"Vzz_1e21_V_per_m2": -1.4, "asymmetry": 0.32}, "Si2": {"Vzz_1e21_V_per_m2": 2.85, "asymmetry": 0.35}}}, "structure": {"cell": {"a": 4.266, "b": 17.303, "c": 4.255}, "sites": [["Ca", "4c", 0, 0.1014, 0.25], ["Ag", "4c", 0, 0.7487, 0.25], ["Si", "4c", 0, 0.3347, 0.25], ["Si", "4c", 0, 0.4682, 0.25]], "relaxed_in": "r²SCAN", "starting_structure": "a calculated one, made by putting other elements into a structure from the Materials Project or the Crystallography Open Database and relaxing it with the learned potential PET-OMat"}, "ground_state": {"method": "r²SCAN", "program": "dft", "energy_above_hull_meV_per_atom": 42, "magnetic_order": "none"}, "notes_on_the_results": {"notes": ["At Ag, Si1 and Si2, a coarser mesh of k-points may change the gradient by up to a quarter, or by 0.04 × 10²¹ V/m² where it is small."]}, "run_times": {"this_property": ["r²SCAN single point with electric field gradients, 2 runs (8 atoms): 7 s (1,200 k-points) and 16 s (2,560 k-points) on 16 vCPUs."]}}